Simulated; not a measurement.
{"material": "amorphous Ge₄₉In₁₉Te₃₂", "nominal_atomic_percent": {"Ge": 49.0, "In": 19.0, "Te": 32.0}, "how_its_cells_were_made": "A learned potential (a NEP) cooled 6 melts of about 100 atoms (starting temperature 1200 K) at 0.7 K/ps, under 0.3 GPa, and another, PET-MAD, annealed them. VASP, in r²SCAN+rVV10 without spin, then relaxed each glass's atoms and volume at 0 K. The melts were cooled under a load, which was chosen to bring six trial glasses near their measured densities. So fast a quench leaves more disorder than a real glass has, and the composition may really crystallise or unmix.", "cell": "Number 5 of 6. One cell's values scatter about the glass's.", "atoms_in_the_cell": {"Ge": 47, "In": 18, "Te": 31}, "structure": {"method": "A learned potential's quench, last relaxed in r²SCAN+rVV10 by our DFT code.", "cubic_cell_side_angstrom": 13.986, "positions_angstrom": {"Ge": [[0.9, 12.74, 5.1], [9.02, 12.68, 5.87], [4.77, 5.14, 2.72], [0.2, 13.76, 8.91], [12.03, 12.56, 8.32], [0.84, 5.11, 2.57], [12.14, 5.68, 11.31], [13.77, 10.71, 1.83], [9.41, 10.45, 4.78], [8.03, 12.37, 8.12], [11.27, 13.61, 6.16], [12.88, 8.76, 3.01], [0.75, 7.31, 3.9], [13.89, 4.87, 7.38], [1.23, 10.97, 6.76], [8.17, 8.92, 6.22], [6.98, 0.09, 9.65], [3.15, 9.57, 6.1], [8.7, 7.96, 13.42], [12.3, 8.58, 6.73], [12.55, 12.37, 4.47], [2.54, 7.73, 7.57], [9.88, 5.55, 7.9], [10.03, 7.98, 7.55], [5.01, 11.18, 5.98], [3.37, 2.15, 9.73], [11.98, 4.95, 8.93], [8.14, 8.39, 10.75], [1.38, 3.03, 3.88], [1.9, 8.41, 9.82], [8.07, 10.18, 12.46], [10.13, 9.19, 9.66], [6.68, 10.38, 7.56], [2.61, 8.97, 3.81], [13.81, 9.61, 10.2], [11.99, 8.13, 10.9], [9.98, 11.71, 9.53], [13.2, 10.41, 8.01], [11.81, 10.01, 4.8], [1.46, 0.84, 10.74], [10.0, 2.08, 12.5], [13.34, 3.43, 5.44], [11.32, 2.13, 6.22], [12.13, 12.69, 1.98], [0.36, 7.07, 6.37], [9.76, 4.15, 5.91], [9.7, 12.04, 11.99]], "In": [[9.04, 1.91, 9.88], [1.58, 4.12, 9.3], [8.03, 3.65, 2.34], [0.25, 11.21, 12.19], [9.47, 5.86, 11.68], [7.18, 7.04, 4.66], [11.36, 7.04, 1.71], [3.81, 1.28, 3.95], [9.45, 13.39, 2.01], [4.72, 12.76, 11.06], [3.97, 13.64, 6.41], [2.03, 11.48, 3.0], [4.55, 5.59, 11.11], [11.84, 2.42, 0.48], [4.19, 9.03, 13.84], [2.56, 2.48, 0.1], [5.94, 8.65, 9.36], [5.95, 11.36, 3.53]], "Te": [[1.25, 9.13, 0.04], [4.82, 2.85, 11.78], [4.13, 12.9, 1.94], [5.38, 1.59, 8.03], [8.45, 10.54, 2.33], [2.8, 5.54, 0.91], [11.46, 8.94, 13.39], [8.2, 3.85, 13.34], [3.86, 9.71, 10.93], [2.18, 13.24, 12.7], [0.29, 2.89, 11.73], [5.95, 11.31, 13.53], [7.48, 13.98, 4.25], [7.18, 4.18, 5.22], [0.85, 0.98, 6.62], [8.56, 6.54, 2.2], [8.41, 0.03, 13.29], [13.78, 0.78, 1.74], [2.44, 12.27, 8.67], [11.61, 5.43, 4.56], [5.0, 8.43, 2.9], [4.75, 6.24, 8.24], [5.83, 6.79, 13.3], [12.07, 12.95, 12.66], [13.02, 5.08, 0.52], [10.33, 2.13, 2.85], [11.74, 2.28, 8.87], [7.98, 4.65, 9.46], [1.78, 6.26, 11.29], [3.3, 4.61, 5.0], [5.4, 2.51, 1.82]]}}, "density": {"method": "The volume that VASP's r²SCAN+rVV10 gave after the learned potential's quench.", "known_error": "It was about 4% under the measured density in 32 chalcogenide glasses and films.", "g_per_cm3": 5.73}, "thermal_conductivity": {"method": "Calculated by the harmonic theory of Allen and Feldman, in r²SCAN+rVV10 without spin, by our plane-wave PAW DFT code. That relaxed the cell's atoms again at its volume, to 0.003 eV/Å, and found its force constants by perturbation theory, at 300 eV and Γ. They were interpolated to 4×4×4 wavevectors. The long-ranged forces of the Born charges are left out in this cell, and the levels there are smeared by 0.05 eV. A mode's diffusivity sums its couplings to the others by the heat flux, and we gave that sum's delta function a Gaussian's standard deviation of 0.38 meV, which is four spacings of the lower half of the modes. The modes have Bose–Einstein statistics, and the structure is frozen at every temperature. Anharmonicity, the long free paths of sound waves, any electrons' heat and a film's interfaces are left out.", "known_error": "It usually reads low, and it failed its check on changes. For about 35 chalcogenide glasses and films at room temperature, it gave a median of about 0.75 of the measured value, and 0.6 to 1.15 for eight in ten. Most bulk selenides read about 0.7, as did Ge₂Sb₂Te₅, the best-measured film, while one laboratory's films and two Te-rich glasses mostly read high. It followed the changes among bulk Ge–Ga–Se glasses, but among like tellurides it did worse than assuming none. Other temperatures are unchecked, and many such glasses soften or crystallise below 600 K.", "at_300_k_w_per_m_k": 0.182, "along_x_y_and_z_at_300_k_w_per_m_k": [0.186, 0.198, 0.161], "by_temperature_w_per_m_k": {"100 K": 0.163, "150 K": 0.174, "200 K": 0.178, "250 K": 0.181, "300 K": 0.182, "400 K": 0.183, "500 K": 0.184, "600 K": 0.184}, "notes_on_the_results": {"cautions": ["Its response to a field was very uneven, or off by over 10% by the program's estimate, so it was run again without the field."]}}, "run_times": ["r²SCAN+rVV10 relaxation, perturbation theory with a field and Allen–Feldman sums in our DFT code (96 atoms): 965 s on 16 vCPUs (AMD EPYC).", "r²SCAN+rVV10 relaxation, perturbation theory and Allen–Feldman sums in our DFT code (96 atoms): 804 s on 16 vCPUs (AMD EPYC)."]}